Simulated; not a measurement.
{"formula": "Ba2BiInSe5", "space_group": "Cmc2_1", "property": "relaxed structure and ground state", "method": {"name": "r²SCAN", "program": "dft", "spin_orbit_shift_from": {"band gap": "r²SCAN+SOC", "formation energy": "r²SCAN+SOC"}, "in_general": "The crystal is relaxed with density functional theory in a plane-wave PAW code, using r²SCAN, a meta-GGA functional, with spin. DFT starts from a learned potential's guess (PET-MAD or PET-OMat) where that lies near the starting structure, and from the starting structure too where the guess goes far. A few collinear magnetic orders are tried wherever a moment survives, and the relaxation keeps the starting symmetry unless such an order lowers it. All this is at 0 K, for perfectly ordered crystals, without zero-point energy, spin–orbit coupling, a Hubbard U or long-range dispersion forces."}, "values": {"volume_Å3_per_atom": 31.07, "density_g_per_cm3": 5.9, "formation_energy_eV_per_atom": -1.445, "cohesive_energy_eV_per_atom": 3.82, "band_gap_eV": 1.46, "least_direct_gap_eV": 1.7, "formation_energy_with_spin_orbit_eV_per_atom": -1.413, "band_gap_with_spin_orbit_eV": 1.35, "magnetic_order": "none"}, "structure": {"cell": {"a": 4.341, "b": 19.29, "c": 13.355}, "sites": [["Ba", "4a", 0, 0.1133, 0], ["Ba", "4a", 0, 0.1288, 0.3729], ["Bi", "4a", 0, 0.2162, 0.6618], ["In", "4a", 0, 0.4415, 0.2432], ["Se", "4a", 0, 0.045, 0.6327], ["Se", "4a", 0, 0.2842, 0.017], ["Se", "4a", 0, 0.3133, 0.3176], ["Se", "4a", 0, 0.3569, 0.6839], ["Se", "4a", 0, 0.4961, 0.9117]], "relaxed_in": "r²SCAN", "starting_structure": "a measured one from the Crystallography Open Database", "before_relaxation": {"space_group": "Cmc2_1", "cell": {"a": 4.328, "b": 19.117, "c": 13.181}, "sites": [["Ba", "4a", 0, 0.1128, 0], ["Ba", "4a", 0, 0.1284, 0.3758], ["Bi", "4a", 0, 0.218, 0.6638], ["In", "4a", 0, 0.4408, 0.2426], ["Se", "4a", 0, 0.0444, 0.6325], ["Se", "4a", 0, 0.2837, 0.0185], ["Se", "4a", 0, 0.3123, 0.321], ["Se", "4a", 0, 0.3587, 0.6855], ["Se", "4a", 0, 0.4965, 0.9127]]}}, "measured": ["Measured at an unlisted temperature: a = 4.328 Å, b = 19.117 Å and c = 13.181 Å (Lin et al., Journal of Materials Chemistry, 2012; COD 7215114). The relaxed volume is 2.5% larger. In the measured cell, the relaxed fractional coordinates put every atom within 0.04 Å of its measured place."], "notes_on_the_results": {"notes": ["Relaxed Ba₂BiInSe₅: space group Cmc2_1, 18 atoms in the primitive cell, 31.07 Å³ per atom, 5.90 g/cm³", "Neighbours: Ba1 and Ba2 have 8 Se at 3.28 to 3.83 Å. Bi has 6 Se at 2.73 to 3.32 Å [BiSe₆ octahedron, uneven bonds, angles 84 to 97°]. In has 4 Se (1 at 2.55, 2 at 2.64 and 1 at 2.67 Å) [InSe₄ tetrahedron, angles 96 to 117°]. Se1 has 2 In at 2.64 Å (111° apart), 1 Bi at 3.32 Å and 2 Ba at 3.53 and 3.83 Å. Se2 has 2 Bi at 2.91 Å (97° apart) and 3 Ba (1 at 3.30 and 2 at 3.35 Å). Se3 has 1 In at 2.67 Å, 2 Bi at 3.06 Å and 3 Ba (2 at 3.56 and 1 at 3.63 Å). Se4 has 1 Bi at 2.73 Å and 4 Ba (2 at 3.33 and 2 at 3.34 Å). Se5 has 1 In at 2.55 Å and 4 Ba (2 at 3.28 and 2 at 3.35 Å). The shortest Bi–In distance is 3.89 Å.", "Formation energy: −1.445 eV per atom, from bcc Ba (space group Im-3m), rhombohedral Bi (space group R-3m), tetragonal In (space group I4/mmm) and trigonal Se (space group P3_121).", "Magnetism: no moments survive from a start with parallel spins.", "Band gap (r²SCAN): 1.46 eV, indirect, from a point near k = (0.27, 0.93, 0) to Γ. The least direct gap is 1.70 eV, at Γ. Here k is in the reciprocal axes of the conventional cell.", "Band gap in r²SCAN, with spin–orbit coupling: 1.35 eV, against 1.46 eV without it. With it the least direct gap is 1.56 eV.", "In r²SCAN the coupling raises the formation energy by 0.032 eV per atom, to −1.413."]}, "run_times": {"this_calculation": ["r²SCAN single point, 3 runs (18 atoms): from 24 s (10 k-points) to 73 s (80 k-points) on 4 vCPUs (AMD EPYC), summing to 2.4 min.", "r²SCAN relaxation (18 atoms, 20 k-points, 7 steps): 14 s on 16 vCPUs (AMD EPYC).", "r²SCAN single point with band energies, 2 runs (18 atoms, 20 k-points): 15 s (bands at 19 k-points) and 33 s (bands at 54 k-points) on 16 vCPUs (AMD EPYC).", "r²SCAN single point with band energies (18 atoms, 20 k-points, bands at 14 k-points): 45 s on 4 vCPUs (Intel Xeon).", "r²SCAN+SOC single point with band energies, 2 runs (18 atoms, 10 k-points): 28 s (bands at 11 k-points) and 29 s (with a search for the band edges over many further k-points) on 16 vCPUs (AMD EPYC).", "Together these used 44 vCPU-minutes."]}}